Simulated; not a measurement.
{"formula": "Mo3Fe3C", "space_group": "Fd-3m", "property": "magnetic moments under pressure", "method": {"name": "r²SCAN, from cells of slightly less and more volume with the shape and atoms relaxed, at 0 K", "program": "dft", "known_error": "In our tests of r²SCAN on three strongly magnetic metals, the net moment's fall with pressure was within 12% of the measured one in two of them, but three times too small in YFe₂, and in 29 crystals whose d ln m/d ln V was 1 or more, another meta-GGA found no magnetic order in half, and typically differed by a factor of two in the rest."}, "notes": ["The remaining notes are on the crystal's structure and ground state.", "r²SCAN puts the magnetic metals Cr, Fe and Co too low in energy beside many of their compounds, so one that has been made can seem unstable, most of all where that element is among its competing phases.", "r²SCAN can give a metal moments that are too large, or that the real one lacks, and can choose the wrong order."], "structure": {"origin_choice": 2, "cell": {"a": 11.187}, "sites": [["Mo", "48f", 0.4328, 0.125, 0.125], ["Fe", "16c", 0, 0, 0], ["Fe", "32e", 0.207, 0.207, 0.207], ["C", "16d", 0.5, 0.5, 0.5]], "relaxed_in": "r²SCAN", "starting_structure": "a calculated one from the Materials Project"}, "values": {"log_moment_slope_with_log_volume": 1.15, "hydrostatic_bulk_modulus_GPa": 229}, "ground_state": {"method": "r²SCAN", "program": "dft", "energy_above_hull_meV_per_atom": 59, "magnetic_order": "ferromagnetic"}, "notes_on_the_results": {"notes": ["With 2% less and more volume (steps of 0.02 in ln V), and the shape and atoms relaxed, in the same magnetic order, the pressure changes by +4.76 and −4.39 GPa, which is a bulk modulus of 229 GPa.", "The integral of the spin density's size, which is 1.32 μB per atom, changes by −2.37% when squeezed and by +2.22% when stretched, so d ln m/d ln V is 1.15. The net moment changes by −0.161 and +0.128 μB per formula unit."]}, "run_times": {"this_property": ["r²SCAN relaxation in a fixed cell, 3 runs (28 atoms, 7×7×7 k-mesh, spin-polarised): from 36 s (3 steps) to 62 s (4 steps) on 16 vCPUs (AMD EPYC), summing to 2.5 min."]}}